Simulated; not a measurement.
{"formula": "Rb3GaO3", "space_group": "C2/m", "property": "elastic stiffness", "method": {"name": "r²SCAN, from the stresses under strains of about 1% with the atoms relaxed, at 0 K", "program": "dft", "known_error": "In our tests of r²SCAN on semiconductors and insulators without moments, the bulk modulus was typically 6% from the measured one (167 crystals), and the shear modulus 4%, mostly too high (57)."}, "notes": ["The constants are the independent ones, in Voigt's notation, with x along a and y in the plane of a and b.", "The first three moduli are a polycrystal's, as Hill's means of Reuss's and Voigt's bounds, and they give the sound speeds and the Debye temperature. The hydrostatic bulk modulus is a single crystal's, in the limit of zero pressure. The minimum conductivity is Cahill's estimate of what vibrations alone would carry in the same solid fully disordered, at high temperature, and isn't the crystal's.", "An elastically stable crystal can still have unstable vibrations.", "The remaining notes are on the crystal's structure and ground state.", "The gap in r²SCAN is typically 20 to 30% too narrow, by our tests."], "caution": "Some of these results are doubtful; see the notes after them.", "structure": {"cell": {"a": 7.403, "b": 11.461, "c": 6.795, "beta": 103.7}, "sites": [["Rb", "4g", 0, 0.1935, 0], ["Rb", "4h", 0, 0.2624, 0.5], ["Rb", "4i", 0.3719, 0, 0.1539], ["Ga", "4i", 0.1644, 0, 0.6483], ["O", "4i", 0.097, 0, 0.356], ["O", "8j", 0.2163, 0.368, 0.2342]], "relaxed_in": "r²SCAN", "starting_structure": "a calculated one from the Materials Project"}, "values": {"bulk_modulus_GPa": 39.8, "shear_modulus_GPa": 14.6, "young_modulus_GPa": 39.0, "poisson_ratio": 0.34, "elastically_stable": true, "elastic_constants_GPa": {"C11": 79.4, "C12": 19.7, "C13": 44.3, "C22": 58.3, "C23": 23.1, "C33": 55.9, "C44": 15.4, "C55": 25.9, "C66": 11.2, "C15": -3.0, "C25": 0.1, "C35": 4.1, "C46": 8.0}, "density_g_per_cm3": 4.44, "hydrostatic_bulk_modulus_GPa": 38.8, "bulk_modulus_bounds_GPa": [38.8, 40.9], "shear_modulus_bounds_GPa": [11.6, 17.6], "universal_anisotropy_index": 2.6, "bulk_over_shear_modulus": 2.73, "young_moduli_along_x_y_z_GPa": [42.7, 48.6, 27.2], "linear_compressibilities_along_x_y_z_per_TPa": [4.15, 11.9, 9.77], "longitudinal_sound_speed_km_per_s": 3.66, "transverse_sound_speed_km_per_s": 1.81, "mean_sound_speed_km_per_s": 2.04, "debye_temperature_K": 223, "minimum_lattice_thermal_conductivity_W_per_m_K": 0.55}, "ground_state": {"method": "r²SCAN", "program": "dft", "energy_above_hull_meV_per_atom": 0, "magnetic_order": "none"}, "notes_on_the_results": {"notes": ["The crystal is so anisotropic that its polycrystal's shear modulus, and what follows from that, is only a rough guide."]}, "run_times": {"this_property": ["r²SCAN relaxation in a fixed cell for the elastic constants, 8 runs (14 atoms, 80 k-points): from 22 s (4 steps) to 2.5 min (5 steps) on 4 vCPUs, summing to 7.2 min.", "r²SCAN relaxation in a fixed cell for the elastic constants (14 atoms, 80 k-points, 2 steps): 6 s on 16 vCPUs (AMD EPYC).", "Together these used 30 vCPU-minutes."]}}